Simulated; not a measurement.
{"formula": "GdBe2B4O8(BO3)", "space_group": "Pna2_1", "property": "orbital make-up of the electronic states", "method": {"name": "r²SCAN, with Löwdin's projections of the states", "program": "our DFT code", "known_error": "In our tests on 61 crystals, our DFT code and VASP agreed within 0.05 eV on a centre and 1 point on a share nine times in ten, but another choice of orbitals often changes a share by 10 to 60% of itself, and typically moves a centre by 0.1 eV, or by 0.3 for an early metal's d and 0.7 for a metal's p."}, "notes": ["Our DFT code projects the states on free atoms' orbitals, made orthogonal by Löwdin's method, and our own script averages over energy, so counts and shares are approximate.", "A shell's centre is the mean energy of the middle 80% of its filled states, over all its element's atoms, and its marks are the means around their 10% and 90% points. Its count includes its share of the bonds, so a formally empty shell has one too.", "What a shell has below the lowest energy that is counted, as in the 2s bands of N, O and F, is left out, so its count can be short.", "r²SCAN puts Gd's filled 4f states about 3 eV too high, and its empty ones too low.", "Energies are from the valence-band top, and states are counted down to −12 eV. A shell may have gaps between its marks, so its centre is a mean and needn't be a level. Weight in a distant band can pull a mark far out, and the centre too.", "The shares of the highest filled and the lowest empty state are means over any states that are degenerate with them. Those within 0.3 eV can differ, since a flatter band nearby can outweigh that state.", "The rest of the states lies in shells that aren't named, such as most elements' outer s, or in no orbital, as between the atoms. Most metals' empty p shells aren't projected on, so their neighbours' counts and shares take in part of that weight.", "The d shell of Gd is wide enough to take in part of the neighbours' states, so its weight in the filled states can be too high.", "These states are calculated without spin–orbit coupling, which would split Gd 4f.", "The remaining notes are on the crystal's structure and ground state.", "The gap in r²SCAN is typically 20 to 30% too narrow, by our tests.", "r²SCAN can choose the wrong magnetic order, or give one to a crystal that really has none."], "caution": "The crystal's structure or ground state is in some doubt; see the notes after the results.", "values": {"filled_shells": {"Gd 5d": {"electrons_per_atom": 1.1, "centre_eV": -2.88, "lower_mark_eV": -5.9, "upper_mark_eV": -1.0}, "Gd 4f": {"electrons_per_atom": 7.1, "centre_eV": -2.47, "lower_mark_eV": -2.8, "upper_mark_eV": -2.0}, "B 2p": {"electrons_per_atom": 1.1, "centre_eV": -4.83, "lower_mark_eV": -7.3, "upper_mark_eV": -2.2}, "O 2p": {"electrons_per_atom": 4.9, "centre_eV": -2.97, "lower_mark_eV": -6.8, "upper_mark_eV": -0.6}}, "shares_within_0.3_eV_of_the_valence_band_top_percent": {"O 2p": 97, "B 2p": 1, "the rest": 2}, "shares_within_0.3_eV_of_the_conduction_band_bottom_percent": {"Gd 4f": 98, "O 2p": 1, "the rest": 1}, "shares_of_the_highest_filled_state_percent": {"O 2p": 98, "the rest": 1}, "shares_of_the_lowest_empty_state_percent": {"Gd 4f": 98, "the rest": 1}, "other_spins_edge_below_the_valence_band_top_eV": 0.0, "other_spins_edge_above_the_conduction_band_bottom_eV": 1.12, "top_and_bottom_have_opposite_spins": true}, "structure": {"cell": {"a": 25.759, "b": 4.342, "c": 6.7}, "sites": [["Gd", "4a", 0.0805, 0.139, 0.0011], ["Be", "4a", 0.2075, 0.3353, 0.139], ["Be", "4a", 0.2097, 0.8321, 0.9158], ["B", "4a", 0.0035, 0.4578, 0.412], ["B", "4a", 0.0577, 0.9686, 0.431], ["B", "4a", 0.1302, 0.8509, 0.6595], ["B", "4a", 0.1315, 0.6247, 0.3301], ["B", "4a", 0.2485, 0.8207, 0.2796], ["O", "4a", 0.0109, 0.7733, 0.4432], ["O", "4a", 0.0439, 0.272, 0.3513], ["O", "4a", 0.0456, 0.6355, 0.9443], ["O", "4a", 0.0838, 0.0019, 0.6232], ["O", "4a", 0.0934, 0.8384, 0.2831], ["O", "4a", 0.1474, 0.4211, 0.1913], ["O", "4a", 0.1513, 0.6472, 0.5229], ["O", "4a", 0.1512, 0.9095, 0.8408], ["O", "4a", 0.2173, 0.9701, 0.1439], ["O", "4a", 0.2209, 0.4709, 0.9143], ["O", "4a", 0.2483, 0.5064, 0.2803]], "relaxed_in": "r²SCAN", "starting_structure": "a measured one from the Crystallography Open Database"}, "ground_state": {"method": "r²SCAN", "program": "our DFT code", "energy_above_hull_meV_per_atom": 0, "magnetic_order": "ferromagnetic", "kind_of_order_is_decided_in_this_method": false}, "notes_on_the_results": {"notes": ["The remaining notes are on the crystal's structure and ground state.", "The magnetic order is undecided, since the lowest states are too close to rank with confidence."]}, "run_times": {"this_property": ["Our DFT code, r²SCAN single point with density of states (76 atoms, 72 k-points, 351-point k-mesh for the density of states, spin-polarised): 36 min on 16 vCPUs (AMD EPYC)."]}}